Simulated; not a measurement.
{"subject": "Diffusion of Zr in place of Al, with one Al vacancy, along the Σ3 (111)[1-10] symmetric tilt boundary of RhAl (CsCl type)", "series": ["Vacancies, alone or with a guest, diffusing along the Σ3 (111)[1-10] symmetric tilt boundary of RhAl (CsCl type), in which the moving element changes", "Diffusion of Zr in place of Al, with one Al vacancy, along grain boundaries of RhAl (CsCl type), in which the boundary changes"], "method": "Plane-wave PAW r²SCAN, at a cutoff of 450 eV, with no spin–orbit coupling, zero-point energy, tunnelling or entropy. The periodic cell has 112 sites and one defect, 8.4 Å from its images. Its size is fixed, as are the atoms at its second boundary, 12.4 Å away. The perfect crystal's cell has 128 sites, and meshes that are about as dense. A learned potential proposed the defect's forms and the hops between them, some of several atoms at once, within about 4.5 Å of the boundary. An optimiser of ours then relaxed on r²SCAN's forces the forms that might be lowest, and the forms and saddles of the lowest routes, aiming at 0.03 eV/Å, on 6 k-points and with a Gaussian smearing of 0.25 eV. Those runs had no spin. It passed by those of the host's hops that the potential, corrected by the case's DFT results, put about 0.3 eV or more under their route's top. Hops in which atoms pass from site to site in a ring round the cell, or that take an antisite about half its width from the rest of the defect, were left out. Each relaxed hop was traced from end to end, in steps that move no atom by more than about 1 Å, so a short one may have no points but its ends and its top. No frequencies were calculated. Each energy is a single point on 39 k-points, with a search for lower electronic states, extrapolated from a smearing of 0.15 eV. There the program solves a few k-points and interpolates to the rest, and the search's trials take a coarser mesh. The other methods are such single points on r²SCAN's deciding structures, on 39 k-points, scaled to their own volume of RhAl: PBEsol (360 eV, lengths × 0.9977) and RPBE (360 eV, lengths × 1.0142). Lengths, charges and moments are r²SCAN's. A route is a chain of hops that carries Zr on without end, at least partly along the named direction, and its migration barrier is its highest point over that defect's lowest form. A guest and its vacancy or extra atom travel together, within about half the cell's width, so routes on which they part are left out. Of the host's atoms only Al was sent from site to site, so forms and routes with antisites weren't sought, though any that turned up count. They could raise or lower the barrier. Each migration barrier counts from the lowest state in its own cell, so where the boundary binds the mover it can have a higher one than the crystal and still carry more.", "known_errors": "In random cases without a gap, a second search, twice as hard and on another potential, changed the easiest direction's value by 0.03 eV on average (2% of the mean value), and by over 0.1 eV in 4 of 32, and the other direction's by 0.02 eV on average (1% of the mean value), and by over 0.1 eV in 3 of 32. In tests, mostly of metals' grain boundaries, a new search in a cell of about twice the area changed the easiest direction's value by 0.15 eV on average (8% of the mean value), and by over 0.1 eV in 7 of 12, and the other direction's by 0.13 eV on average (6% of the mean value), and by over 0.1 eV in 3 of 11. One ordered boundary or interface at 0 K isn't a real one, which is more disordered and has many routes. ", "lab_check": "Too few measurements could be compared to pass or fail our migration barriers in conducting compounds. The mean error of r²SCAN was 1.56 eV for 3 loosely measured activation energies of guests in films of TiN (205% of their size, with all of ours too high). Such measurements disagree widely, and a film may have open gaps between its grains.", "clean_boundary": {"method": "r²SCAN", "crystal": "CsCl type", "sigma": 3, "disorientation_deg": 60.0, "energy_J_m2": 1.667, "excess_volume_A": 0.4, "work_of_separation_J_m2": 3.26, "roomiest_hole_radius_A": 2.08, "roomiest_hole_radius_in_the_bulk_A": 1.67, "repeat_in_coincidence_cells": 1, "found_by": "A search of 989 trials on interatomic potentials, ranked by the learned PET-MAD, varied the grains' slide, the boundary's number of atoms and its repeat, at the crystal's composition. r²SCAN relaxed the lowest candidates, and this is the lowest of those that ended soundly, or the simplest that ties with it."}, "in_the_perfect_crystal": [{"defect": "Zr in place of Al, with one Al vacancy", "searched": {"PET-MAD": {"starts": 20, "forms": 4, "paths": 4}, "r²SCAN": {"forms": 4, "paths": 1, "further_tops_looked_at": 1}}, "forms": [{"form": "A", "Zr": {"neighbours_A": {"Rh": [2.63, 2.64, 2.64, 2.64, 2.65, 2.66, 2.66, 2.68], "Al": [3.0, 3.0, 3.0, 3.04, 3.04, 3.04]}, "next_atom_beyond_those_A": 4.2, "Voronoi_volume_A3": 14.2, "from_the_nearest_Al_site_A": 0.04, "Bader_charge_e": 1.7}, "emptiest_Al_site_before_it_was_emptied": {"neighbours_A": {"Rh": [2.58, 2.58, 2.58, 2.58, 2.58, 2.58, 2.58, 2.58], "Al": [2.98, 2.98, 2.98, 2.98, 2.98, 2.98]}, "next_atom_beyond_those_A": 4.21, "Voronoi_volume_A3": 13.2}, "nearest_atom_to_that_site_now_A": 2.49, "Zr_to_that_A": 5.12, "over_the_lowest_form_eV": {"r²SCAN": 0.0}}, {"form": "B", "Zr": {"neighbours_A": {"Rh": [2.6, 2.6, 2.6, 2.6, 2.69, 2.69, 2.69, 2.69], "Al": [3.01, 3.01, 3.01, 3.01, 3.1]}, "next_atom_beyond_those_A": 4.11, "Voronoi_volume_A3": 14.6, "from_the_nearest_Al_site_A": 0.11, "Bader_charge_e": 1.68}, "emptiest_Al_site_before_it_was_emptied": {"neighbours_A": {"Rh": [2.58, 2.58, 2.58, 2.58, 2.58, 2.58, 2.58, 2.58], "Al": [2.98, 2.98, 2.98, 2.98, 2.98, 2.98]}, "next_atom_beyond_those_A": 4.21, "Voronoi_volume_A3": 13.2}, "nearest_atom_to_that_site_now_A": 2.59, "Zr_to_that_A": 2.87, "over_the_lowest_form_eV": {"r²SCAN": 0.02}}, {"form": "C", "Zr": {"neighbours_A": {"Rh": [2.62, 2.62, 2.65, 2.65, 2.65, 2.65, 2.66, 2.66], "Al": [3.0, 3.0, 3.0, 3.01, 3.03, 3.03]}, "next_atom_beyond_those_A": 4.21, "Voronoi_volume_A3": 14.1, "from_the_nearest_Al_site_A": 0.03, "Bader_charge_e": 1.69}, "emptiest_Al_site_before_it_was_emptied": {"neighbours_A": {"Rh": [2.58, 2.58, 2.58, 2.58, 2.58, 2.58, 2.58, 2.58], "Al": [2.98, 2.98, 2.98, 2.98, 2.98, 2.98]}, "next_atom_beyond_those_A": 4.21, "Voronoi_volume_A3": 13.2}, "nearest_atom_to_that_site_now_A": 2.56, "Zr_to_that_A": 4.19, "over_the_lowest_form_eV": {"r²SCAN": 0.06}}], "main_hops": [{"hop": 1, "between_forms": ["B", "B"], "atoms_that_move_A": [["Zr", 2.76]], "Zr_at_the_top": {"neighbours_A": {"Rh": [2.42, 2.42, 2.42, 2.42]}, "next_atom_beyond_those_A": 3.31, "Voronoi_volume_A3": 18.2, "Bader_charge_e": 1.7}, "top_over_its_two_ends_eV": {"r²SCAN": [2.51, 2.51]}, "top_over_the_lowest_form_eV": {"r²SCAN": 2.52}}], "lowest_route_in_any_direction": {"hops_in_a_repeat": 5, "repeat_A": 2.98, "highest_hop": 1, "migration_barrier_eV": {"r²SCAN": 2.52, "PBEsol": 2.51, "RPBE": 2.33}}}], "at_the_boundary": [{"defect": "Zr in place of Al, with one Al vacancy", "searched": {"PET-MAD": {"starts": 52, "forms": 19, "paths": 24}, "r²SCAN": {"forms": 7, "paths": 5, "further_tops_looked_at": 3}}, "forms": [{"form": "A", "Zr": {"height_A": 0.01, "neighbours_A": {"Rh": [2.67, 2.67, 2.67, 3.01, 3.01, 3.01, 3.02, 3.02, 3.02]}, "next_atom_beyond_those_A": 3.55, "Voronoi_volume_A3": 18.6, "from_the_nearest_Al_site_A": 1.22}, "emptiest_Al_site_before_it_was_emptied": {"height_A": 1.22, "neighbours_A": {"Al": [2.45, 2.85, 2.85, 2.85], "Rh": [2.46, 2.53, 2.53, 2.53, 2.72, 2.72, 2.72]}, "next_atom_beyond_those_A": 3.99, "Voronoi_volume_A3": 13.6}, "nearest_atom_to_that_site_now_A": 1.23, "Zr_to_that_A": 1.23, "over_the_lowest_form_eV": {"r²SCAN": 0.0}}, {"form": "B", "Zr": {"height_A": 2.58, "neighbours_A": {"Rh": [2.57, 2.57, 2.61, 2.66, 2.69, 2.74, 2.75, 2.78], "Al": [2.92, 2.92, 3.03, 3.03, 3.16]}, "next_atom_beyond_those_A": 3.65, "Voronoi_volume_A3": 14.7, "from_the_nearest_Al_site_A": 0.18}, "emptiest_Al_site_before_it_was_emptied": {"height_A": 1.22, "neighbours_A": {"Al": [2.45, 2.85, 2.85, 2.85], "Rh": [2.46, 2.53, 2.53, 2.53, 2.72, 2.72, 2.72]}, "next_atom_beyond_those_A": 3.99, "Voronoi_volume_A3": 13.6}, "nearest_atom_to_that_site_now_A": 1.48, "Zr_to_that_A": 2.68, "host_atoms_well_off_their_sites": 1, "over_the_lowest_form_eV": {"r²SCAN": 1.34}}, {"form": "C", "Zr": {"height_A": 1.11, "neighbours_A": {"Al": [2.54, 2.93, 2.96, 2.96], "Rh": [2.58, 2.61, 2.61, 2.64, 2.72, 2.72, 2.74]}, "next_atom_beyond_those_A": 3.81, "Voronoi_volume_A3": 14.7, "from_the_nearest_Al_site_A": 0.12}, "emptiest_Al_site_before_it_was_emptied": {"height_A": 1.22, "neighbours_A": {"Al": [2.45, 2.85, 2.85, 2.85], "Rh": [2.46, 2.53, 2.53, 2.53, 2.72, 2.72, 2.72]}, "next_atom_beyond_those_A": 3.99, "Voronoi_volume_A3": 13.6}, "nearest_atom_to_that_site_now_A": 1.36, "Zr_to_that_A": 4.21, "host_atoms_well_off_their_sites": 1, "over_the_lowest_form_eV": {"r²SCAN": 2.13}}, {"form": "D", "Zr": {"height_A": 1.22, "neighbours_A": {"Rh": [2.54, 2.55, 2.55, 2.69, 2.74, 2.87, 2.87], "Al": [2.59, 3.0, 3.0]}, "next_atom_beyond_those_A": 3.92, "Voronoi_volume_A3": 15.8, "from_the_nearest_Al_site_A": 0.22}, "emptiest_Al_site_before_it_was_emptied": {"height_A": 2.71, "neighbours_A": {"Rh": [2.55, 2.55, 2.55, 2.62, 2.62, 2.62, 2.65, 2.71], "Al": [2.85, 2.85, 2.85, 3.01, 3.01, 3.01]}, "next_atom_beyond_those_A": 4.21, "Voronoi_volume_A3": 13.3}, "nearest_atom_to_that_site_now_A": 2.55, "Zr_to_that_A": 2.66, "over_the_lowest_form_eV": {"r²SCAN": 2.94}}, {"form": "E", "Zr": {"height_A": 1.07, "neighbours_A": {"Al": [2.55, 2.97, 2.98, 2.98], "Rh": [2.63, 2.63, 2.63, 2.63, 2.75, 2.76, 2.76]}, "next_atom_beyond_those_A": 3.85, "Voronoi_volume_A3": 15.2, "from_the_nearest_Al_site_A": 0.15}, "emptiest_Al_site_before_it_was_emptied": {"height_A": 2.71, "neighbours_A": {"Rh": [2.55, 2.55, 2.55, 2.62, 2.62, 2.62, 2.65, 2.71], "Al": [2.85, 2.85, 2.85, 3.01, 3.01, 3.01]}, "next_atom_beyond_those_A": 4.21, "Voronoi_volume_A3": 13.3}, "nearest_atom_to_that_site_now_A": 2.57, "Zr_to_that_A": 6.16, "over_the_lowest_form_eV": {"r²SCAN": 3.08}}], "main_hops": [{"hop": 1, "between_forms": ["D", "B"], "atoms_that_move_A": [["Zr", 2.49], ["Al", 1.1]], "Zr_at_the_top": {"height_A": 1.65, "neighbours_A": {"Rh": [2.47, 2.49, 2.5, 2.54]}, "next_atom_beyond_those_A": 2.86, "Voronoi_volume_A3": 18.3}, "top_over_its_two_ends_eV": {"r²SCAN": [0.46, 2.06]}, "top_over_the_lowest_form_eV": {"r²SCAN": 3.4}}, {"hop": 2, "between_forms": ["D", "C"], "atoms_that_move_A": [["Al", 2.7], ["Al", 1.07]], "Al_at_the_top": {"height_A": 1.67, "neighbours_A": {"Rh": [2.31, 2.32, 2.37, 2.4]}, "next_atom_beyond_those_A": 2.83, "Voronoi_volume_A3": 16.9}, "top_over_its_two_ends_eV": {"r²SCAN": [0.79, 1.6]}, "top_over_the_lowest_form_eV": {"r²SCAN": 3.73}}, {"hop": 3, "between_forms": ["C", "E"], "atoms_that_move_A": [["Al", 2.67], ["Al", 1.32]], "Al_at_the_top": {"height_A": 1.64, "neighbours_A": {"Rh": [2.36, 2.36, 2.38, 2.38], "Al": [2.75]}, "next_atom_beyond_those_A": 3.26, "Voronoi_volume_A3": 16.8}, "top_over_its_two_ends_eV": {"r²SCAN": [1.63, 0.68]}, "top_over_the_lowest_form_eV": {"r²SCAN": 3.76}}], "lowest_route_along_[1-10]": {"hops_in_a_repeat": 8, "repeat_A": {"[1-10]": 2.11, "[11-2]": 3.65}, "highest_hop": 3, "migration_barrier_eV": {"r²SCAN": 3.76, "PBEsol": 3.66, "RPBE": 3.25}}, "lowest_route_along_[11-2]": {"hops_in_a_repeat": 8, "repeat_A": {"[1-10]": 2.11, "[11-2]": 3.65}, "highest_hop": 3, "migration_barrier_eV": {"r²SCAN": 3.76, "PBEsol": 3.66, "RPBE": 3.25}}}], "result": {"in the perfect crystal": {"migration_barrier_eV": {"r²SCAN": 2.52, "PBEsol": 2.51, "RPBE": 2.33}}, "along [1-10]": {"migration_barrier_eV": {"r²SCAN": 3.76, "PBEsol": 3.66, "RPBE": 3.25}}, "along [11-2]": {"migration_barrier_eV": {"r²SCAN": 3.76, "PBEsol": 3.66, "RPBE": 3.25}}, "segregation_energy_eV_negative_if_bound": {"r²SCAN": -2.41, "PBEsol": -2.43, "RPBE": -2.07}, "easiest_top_over_the_lowest_state_in_the_perfect_crystal_eV": {"r²SCAN": 1.35, "PBEsol": 1.23, "RPBE": 1.18}, "easiest_direction_less_the_perfect_crystal_eV": {"r²SCAN": 1.23, "PBEsol": 1.16, "RPBE": 0.92}, "agreement": "The methods agree on the sign. In r²SCAN, PBEsol and RPBE the migration barrier is higher along the boundary. They span 0.31 eV, or 25% of the largest.", "with_the_segregation_energy_counted": {"about": "That difference plus the segregation energy is the change in the activation energy of the flux that this defect carries, while it's dilute and in equilibrium with the perfect crystal. A strongly bound one soon fills its sites, and then gains less. Another defect may carry more.", "easiest_direction_less_the_perfect_crystal_eV": {"r²SCAN": -1.17, "PBEsol": -1.28, "RPBE": -1.15}, "agreement": "The methods agree on the sign. In r²SCAN, PBEsol and RPBE that flux has a lower activation energy along the boundary. They span 0.13 eV, or 10% of the largest."}, "log10_rates": {"about": "The common logarithm of (kT/h) exp(−E/kT), per second, with that migration barrier as E. The prefactor is assumed, and entropies and correlation are left out, so it may be off by a few powers of ten. It's for a defect that is already there.", "at_100_C": {"easiest direction": {"r²SCAN": -37.9, "PBEsol": -36.5, "RPBE": -31.0, "spread": 6.9}, "perfect crystal": {"r²SCAN": -21.1, "PBEsol": -21.0, "RPBE": -18.6, "spread": 2.5}}, "at_400_C": {"easiest direction": {"r²SCAN": -15.0, "PBEsol": -14.3, "RPBE": -11.2, "spread": 3.8}, "perfect crystal": {"r²SCAN": -5.7, "PBEsol": -5.6, "RPBE": -4.3, "spread": 1.4}}}}, "structures": {"of": "Zr in place of Al, with one Al vacancy, at the boundary, relaxed in r²SCAN", "cell_A": [[8.4246, 0.0, 0.0], [4.2123, 7.2959, 0.0], [0.0, 0.0, 24.8671]], "boundary_at_z_A": 12.43, "symbols": "Rh Rh Rh Rh Rh Rh Rh Rh Rh Rh Rh Rh Al Al Al Al Al Al Al Al Rh Rh Rh Rh Rh Rh Rh Rh Rh Rh Rh Rh Rh Rh Rh Rh Rh Rh Rh Rh Rh Rh Rh Rh Rh Rh Rh Rh Rh Rh Rh Rh Rh Rh Rh Rh Rh Rh Rh Rh Rh Rh Rh Rh Al Al Al Al Al Al Al Al Al Al Al Al Al Al Al Al Al Al Al Al Al Al Al Al Al Al Al Al Al Al Al Al Al Al Al Al Al Al Al Al Al Al Al Al Al Al Zr", "lowest_form_A": [[2.11, 1.22, 0.0], [4.21, 2.43, 1.93], [4.21, 2.43, 22.93], [4.21, 4.86, 0.0], [6.32, 6.08, 1.93], [6.32, 6.08, 22.93], [6.32, 1.22, 0.0], [8.43, 2.43, 1.93], [8.43, 2.43, 22.93], [8.43, 4.86, 0.0], [10.53, 6.08, 1.93], [10.53, 6.08, 22.93], [0.0, 0.0, 1.22], [0.0, 0.0, 23.64], [2.11, 3.65, 1.22], [2.11, 3.65, 23.64], [4.21, 0.0, 1.22], [4.21, 0.0, 23.64], [6.32, 3.65, 1.22], [6.32, 3.65, 23.64], [0.0, 0.0, 3.7], [2.1, 1.21, 5.39], [4.21, 2.43, 7.11], [0.0, -0.0, 8.88], [2.08, 1.2, 10.62], [4.21, 2.43, 12.43], [2.08, 1.2, 14.24], [0.0, -0.0, 15.98], [4.21, 2.43, 17.75], [2.1, 1.21, 19.48], [0.0, -0.0, 21.17], [2.11, 3.65, 3.69], [4.21, 4.87, 5.39], [6.32, 6.08, 7.11], [2.11, 3.64, 8.78], [4.21, 4.88, 10.62], [6.52, 5.96, 12.43], [4.21, 4.88, 14.25], [2.11, 3.64, 16.09], [6.32, 6.08, 17.75], [4.21, 4.87, 19.48], [2.11, 3.65, 21.18], [4.21, -0.0, 3.69], [6.32, 1.21, 5.39], [8.43, 2.42, 7.11], [4.21, 0.0, 8.78], [6.34, 1.2, 10.62], [8.43, 2.66, 12.43], [6.34, 1.2, 14.24], [4.21, 0.0, 16.09], [8.43, 2.42, 17.75], [6.32, 1.21, 19.48], [4.21, -0.0, 21.18], [6.32, 3.65, 3.69], [8.43, 4.86, 5.38], [10.53, 6.08, 7.11], [6.31, 3.64, 8.78], [8.43, 4.86, 10.45], [10.32, 5.96, 12.43], [8.42, 4.86, 14.42], [6.31, 3.64, 16.09], [10.53, 6.08, 17.76], [8.43, 4.86, 19.49], [6.32, 3.65, 21.18], [2.1, 1.22, 2.73], [4.21, 2.43, 4.5], [0.0, -0.0, 6.3], [2.1, 1.21, 8.03], [4.21, 2.43, 9.78], [4.21, 2.43, 15.09], [2.09, 1.21, 16.84], [0.0, -0.0, 18.57], [4.21, 2.43, 20.36], [2.1, 1.22, 22.14], [4.21, 4.86, 2.73], [6.32, 6.08, 4.5], [2.11, 3.64, 6.24], [4.21, 4.87, 8.03], [6.28, 6.1, 9.78], [2.11, 3.64, 11.22], [2.11, 3.64, 13.65], [6.28, 6.1, 15.08], [4.21, 4.87, 16.84], [2.11, 3.64, 18.62], [6.32, 6.08, 20.36], [4.21, 4.86, 22.14], [6.32, 1.22, 2.73], [8.43, 2.43, 4.5], [4.21, 0.0, 6.24], [6.33, 1.21, 8.03], [8.43, 2.38, 9.78], [4.21, 0.0, 11.22], [4.21, 0.0, 13.65], [8.43, 2.38, 15.08], [6.33, 1.21, 16.84], [4.21, 0.0, 18.62], [8.43, 2.43, 20.36], [6.32, 1.22, 22.14], [8.42, 4.86, 2.72], [10.53, 6.08, 4.5], [6.31, 3.64, 6.24], [8.43, 4.86, 7.96], [10.57, 6.1, 9.78], [6.31, 3.64, 11.22], [6.31, 3.64, 13.65], [10.57, 6.1, 15.08], [8.43, 4.86, 16.91], [6.31, 3.64, 18.62], [10.53, 6.08, 20.36], [8.43, 4.86, 22.15], [0.0, -0.0, 12.44]], "top_of_the_easiest_route_A": [[2.11, 1.22, 0.0], [4.21, 2.43, 1.93], [4.21, 2.43, 22.93], [4.21, 4.86, 0.0], [6.32, 6.08, 1.93], [6.32, 6.08, 22.93], [6.32, 1.22, 0.0], [8.43, 2.43, 1.93], [8.43, 2.43, 22.93], [8.43, 4.86, 0.0], [10.53, 6.08, 1.93], [10.53, 6.08, 22.93], [0.0, 0.0, 1.22], [0.0, 0.0, 23.64], [2.11, 3.65, 1.22], [2.11, 3.65, 23.64], [4.21, 0.0, 1.22], [4.21, 0.0, 23.64], [6.32, 3.65, 1.22], [6.32, 3.65, 23.64], [0.02, -0.01, 3.67], [2.14, 1.2, 5.35], [4.25, 2.4, 7.06], [0.07, -0.04, 8.74], [2.22, 1.23, 10.48], [4.34, 2.36, 12.24], [1.9, 1.05, 14.3], [-0.07, 0.04, 16.21], [4.17, 2.45, 17.83], [2.07, 1.23, 19.52], [-0.02, 0.01, 21.21], [2.12, 3.64, 3.68], [4.24, 4.84, 5.35], [6.36, 6.05, 7.06], [2.15, 3.62, 8.79], [4.26, 4.76, 10.48], [6.54, 5.95, 12.35], [4.24, 5.12, 14.3], [2.03, 3.69, 16.15], [6.26, 6.11, 17.82], [4.18, 4.89, 19.52], [2.09, 3.66, 21.2], [4.23, -0.01, 3.67], [6.35, 1.2, 5.35], [8.47, 2.4, 7.06], [4.27, -0.04, 8.73], [6.38, 1.18, 10.44], [8.32, 2.46, 12.44], [6.11, 1.34, 14.45], [4.15, 0.01, 16.13], [8.38, 2.45, 17.82], [6.29, 1.23, 19.53], [4.19, 0.01, 21.19], [6.34, 3.64, 3.67], [8.46, 4.84, 5.35], [10.58, 6.05, 7.06], [6.38, 3.62, 8.73], [8.51, 4.81, 10.5], [10.45, 6.15, 12.44], [8.42, 4.86, 14.34], [6.28, 3.68, 16.13], [10.49, 6.1, 17.82], [8.4, 4.88, 19.52], [6.3, 3.66, 21.19], [2.11, 1.21, 2.71], [4.24, 2.42, 4.47], [0.04, -0.02, 6.2], [2.15, 1.19, 7.94], [4.28, 2.39, 9.64], [-0.38, 0.21, 13.88], [3.03, 3.11, 14.07], [2.09, 1.25, 16.87], [-0.04, 0.02, 18.69], [4.19, 2.45, 20.37], [2.1, 1.22, 22.15], [4.22, 4.86, 2.71], [6.34, 6.06, 4.47], [2.14, 3.62, 6.24], [4.26, 4.83, 7.95], [6.41, 6.02, 9.68], [2.11, 3.64, 11.54], [6.36, 6.05, 15.19], [4.17, 4.85, 16.87], [2.08, 3.66, 18.66], [6.3, 6.09, 20.39], [4.21, 4.87, 22.15], [6.33, 1.21, 2.71], [8.45, 2.42, 4.47], [4.25, -0.02, 6.2], [6.38, 1.18, 7.93], [8.5, 2.42, 9.72], [4.29, -0.05, 11.2], [4.13, 0.06, 13.67], [8.39, 2.52, 15.16], [6.23, 1.26, 16.94], [4.17, 0.02, 18.65], [8.4, 2.45, 20.39], [6.31, 1.22, 22.16], [8.43, 4.86, 2.7], [10.55, 6.06, 4.47], [6.35, 3.62, 6.2], [8.48, 4.83, 7.94], [10.58, 6.02, 9.72], [6.4, 3.6, 11.2], [6.22, 3.68, 13.68], [10.44, 6.06, 15.16], [8.36, 4.89, 16.9], [6.28, 3.67, 18.65], [10.51, 6.09, 20.39], [8.42, 4.87, 22.15], [0.15, -0.08, 11.39]]}, "run_times": ["search for forms and paths on the learned potential PET-MAD, 2 runs (111 atoms): 24 to 270 s each on 16 vCPUs (AMD EPYC 9755).", "force constants on the learned potential PET-MAD, from which DFT's optimiser starts, 6 runs (111 atoms): 41 to 93 s each on 8 vCPUs (AMD EPYC 9755).", "r²SCAN relaxations of forms, paths and saddles in the DFT code, 8 runs (111 atoms): 14 to 89 s each on one H100.", "search for forms and paths on the learned potential PET-MAD, 11 runs (111 to 127 atoms): 1 to 207 s each on 8 vCPUs (AMD EPYC 9755).", "r²SCAN single point, with a search for lower electronic states, in the DFT code, 9 runs (111 to 112 atoms): 656 to 827 s each on 8 vCPUs (AMD EPYC 9755, Intel Xeon).", "PBEsol stresses of the perfect crystal, for its lattice, in the DFT code (2 atoms): 10 s on 16 vCPUs (AMD EPYC).", "PBEsol single point, with a search for lower electronic states, in the DFT code, 4 runs (111 to 112 atoms): 338 to 382 s each on 8 vCPUs (AMD EPYC 9755, Intel Xeon).", "RPBE stresses of the perfect crystal, for its lattice, in the DFT code (2 atoms): 8 s on 16 vCPUs (AMD EPYC).", "RPBE single point, with a search for lower electronic states, in the DFT code, 4 runs (111 to 112 atoms): 334 to 384 s each on 8 vCPUs (AMD EPYC, AMD EPYC 9755).", "r²SCAN relaxations of forms, paths and saddles in the DFT code, 4 runs (127 atoms): 219 to 477 s each on 8 vCPUs (AMD EPYC 9755).", "r²SCAN single point, with a search for lower electronic states, in the DFT code, 4 runs (127 atoms): 30 to 34 s each on one H100.", "PBEsol single point, with a search for lower electronic states, in the DFT code, 3 runs (127 atoms): 18 to 19 s each on one H100.", "RPBE single point, with a search for lower electronic states, in the DFT code, 3 runs (127 atoms): 18 to 19 s each on one H100.", "r²SCAN single point, with a search for lower electronic states, in the DFT code (128 atoms): 207 s on 16 vCPUs (AMD EPYC).", "PBEsol single point, with a search for lower electronic states, in the DFT code (128 atoms): 87 s on 16 vCPUs (AMD EPYC).", "RPBE single point, with a search for lower electronic states, in the DFT code (128 atoms): 80 s on 16 vCPUs (AMD EPYC)."]}